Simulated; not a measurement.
{"formula": "SrFeF5", "space_group": "P2_1/c", "property": "orbital make-up of the electronic states", "method": {"name": "r²SCAN+U (U = 2.5 eV on Fe), with Löwdin's projections of the states", "program": "our DFT code", "known_error": "In our tests on eleven compounds of Cr to Ni, VASP's U, which acts on other orbitals than our DFT code's, gave the d states 1 to 9 points more of the valence edge, in one made the lowest empty state another band's, and moved the d states' centre up by up to 0.4 eV and the anion's p down by up to 0.6 in the five where those were compared, while another choice of orbitals often changes a share by 10 to 60% of itself."}, "notes": ["Our DFT code projects the states on free atoms' orbitals, made orthogonal by Löwdin's method, and our own script averages over energy, so counts and shares are approximate.", "A shell's centre is the mean energy of the middle 80% of its filled states, over all its element's atoms, and its marks are the means around their 10% and 90% points. Its count includes its share of the bonds, so a formally empty shell has one too.", "What a shell has below the lowest energy that is counted, as in the 2s bands of N, O and F, is left out, so its count can be short.", "Energies are from the valence-band top, and states are counted down to −12 eV. A shell may have gaps between its marks, so its centre is a mean and needn't be a level. Weight in a distant band can pull a mark far out, and the centre too.", "The U lowers the filled states of the shell that it acts on and raises the empty ones, so these figures depend on its size.", "The shares of the highest filled and the lowest empty state are means over any states that are degenerate with them. Those within 0.3 eV can differ, since a flatter band nearby can outweigh that state.", "The rest of the states lies in shells that aren't named, such as most elements' outer s, or in no orbital, as between the atoms. Most metals' empty p shells aren't projected on, so their neighbours' counts and shares take in part of that weight.", "The empty d shell of Sr is projected on for the shares, and not for the counts.", "The d shell of Sr is wide enough to take in part of the neighbours' states, so its weight in the filled states can be too high.", "The remaining notes are on the crystal's structure and ground state.", "A crystal with this formula and space group has been made, but this one began from another, predicted structure, and needn't have the same arrangement of atoms.", "In our tests on five chlorides and bromides, the gap in r²SCAN with a U was up to 1.5 eV too narrow. We have tested no fluoride, whose gap may be several eV too narrow.", "r²SCAN+U can choose the wrong magnetic order, or give one to a crystal that really has none."], "caution": "The crystal's structure or ground state is in some doubt; see the notes after the results.", "values": {"filled_shells": {"Fe 3d": {"electrons_per_atom": 5.5, "centre_eV": -5.11, "lower_mark_eV": -6.3, "upper_mark_eV": -1.3}, "F 2p": {"electrons_per_atom": 5.7, "centre_eV": -2.09, "lower_mark_eV": -4.0, "upper_mark_eV": -1.0}}, "shares_within_0.3_eV_of_the_valence_band_top_percent": {"F 2p": 70, "Fe 3d": 26, "Sr 4d": 1, "the rest": 3}, "shares_within_0.3_eV_of_the_conduction_band_bottom_percent": {"Fe 3d": 92, "F 2p": 8}, "shares_of_the_highest_filled_state_percent": {"F 2p": 71, "Fe 3d": 26, "Sr 4d": 1, "the rest": 3}, "shares_of_the_lowest_empty_state_percent": {"Fe 3d": 92, "F 2p": 7}}, "structure": {"cell": {"a": 5.674, "b": 10.514, "c": 7.843, "beta": 109.69}, "sites": [["Sr", "4e", 0.0309, 0.0198, 0.2565], ["Fe", "4e", 0.3883, 0.2461, 0.5979], ["F", "4e", 0.1036, 0.1276, 0.5514], ["F", "4e", 0.1483, 0.1159, 0.0083], ["F", "4e", 0.349, 0.2111, 0.337], ["F", "4e", 0.3411, 0.6434, 0.363], ["F", "4e", 0.4046, 0.6039, 0.8191]], "relaxed_in": "r²SCAN+U (U = 2.5 eV on Fe)", "starting_structure": "a guess, made by putting other elements into another crystal's structure, and relaxing or resizing it with learned potentials"}, "ground_state": {"method": "r²SCAN+U", "program": "our DFT code", "energy_above_hull_meV_per_atom": 30, "magnetic_order": "antiferromagnetic"}, "notes_on_the_results": {"notes": ["The remaining notes are on the crystal's structure and ground state.", "The crystal lies 30 meV per atom above another structure of this formula, a measured one (COD 1525539) in space group P2_1/c too but with its atoms arranged differently."]}, "run_times": {"this_property": ["Our DFT code, r²SCAN+U single point with density of states, 2 runs (28 atoms, 60 k-points, 528-point k-mesh for the density of states, spin-polarised): 3.6 to 7.5 min each on 16 vCPUs.", "Of these, the runs added for the analysis of the shells (methods run: r²SCAN+U) used 2.0 vCPU-hours.", "Of these, the runs added for the analysis of the band edges (methods run: r²SCAN+U) used 58 vCPU-minutes.", "A calculation may also rest on runs that weren't added for it."]}}